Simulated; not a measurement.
{"formula": "Lu5Sn3O", "space_group": "I4/mcm", "property": "Mössbauer parameters", "of": {"nucleus": "119Sn"}, "method": {"name": "r²SCAN", "program": "dft", "known_error": "In our tests its isomer shifts missed 27 measured ones by 0.12 mm/s on average, and its splittings were typically a quarter off, and too large for tin(II)."}, "notes": ["The parameters are for atoms at rest. Velocities are for the γ ray of 23.87 keV. The splitting has the sign of eQVzz, for the excited level's tabulated quadrupole moment Q of −132 mb (Stone, IAEA, INDC(NDS)-0833, 2021). A site's number counts its element's sites in the structure's order.", "The hyperfine field rests on the calculated magnetic order, leaves out its orbital and dipolar parts, and isn't given as a value. At Sb in Pd₂MnSb it was 15% too large (Phys. Rev. C 13, OSTI 7362589).", "The isomer shift is against CaSnO₃ or SnO₂, from the density at the nucleus by a straight line that is fitted to the measured shifts of 27 sites. How well it ranks similar crystals hasn't been tested.", "Spin–orbit coupling is left out, which can move the gradients at and beside Lu and Sn. In our tests it moved some heavy elements' by next to nothing, and Bi's in Bi₂Se₃ by over half.", "The gradients are those of the magnetic state, whose order, uneven filling of the orbitals or slight distortion can give a site a gradient or an asymmetry that the structure's symmetry forbids."], "caution": "The crystal's structure or ground state is in some doubt; see the notes after the results.", "structure": {"cell": {"a": 7.97, "c": 13.491}, "sites": [["Lu", "4c", 0, 0, 0], ["Lu", "16l", 0.1508, 0.6508, 0.1499], ["Sn", "4a", 0, 0, 0.25], ["Sn", "8h", 0.353, 0.853, 0], ["O", "4b", 0, 0.5, 0.25]], "relaxed_in": "r²SCAN", "starting_structure": "a guess, made by putting other elements into another crystal's structure, and relaxing or resizing it with learned potentials"}, "values": {"sites": {"Sn1": {"isomer_shift_mm_per_s": 1.66, "quadrupole_splitting_mm_per_s": 0.1, "Vzz_1e21_V_per_m2": -1.22, "asymmetry": 0, "Vzz_axis": "along c (towards a neighbouring Lu)", "contact_hyperfine_field_T": null}, "Sn2": {"isomer_shift_mm_per_s": 1.77, "quadrupole_splitting_mm_per_s": -0.72, "Vzz_1e21_V_per_m2": 8.73, "asymmetry": 0.07, "Vzz_axis": "at right angles to c (towards a neighbouring Sn)", "contact_hyperfine_field_T": null}}, "mean_isomer_shift_mm_per_s": 1.73}, "ground_state": {"method": "r²SCAN", "program": "dft", "energy_above_hull_meV_per_atom": 0, "magnetic_order": "ferromagnetic", "kind_of_order_is_decided_in_this_method": false}, "notes_on_the_results": {"notes": ["At Sn1 the calculation gives a contact hyperfine field of −4.3 T, counted as positive along the crystal's net spin moment.", "At Sn2 the calculation gives a contact hyperfine field of −3.5 T, counted as positive along the crystal's net spin moment.", "By Löwdin's projections, Sn1's valence shell holds 1.32 s and 3.32 p electrons, of which the p orbital along the axis of Vzz holds 1.11 electrons, and the two across it 1.10 each on average; Sn2's valence shell holds 1.27 s and 3.22 p electrons, of which the p orbital along the axis of Vzz holds 0.97 electrons, and the two across it 1.12 each on average. These counts move charge from anions to cations, so they compare only between sites with like neighbours, and to about 0.03 electron. In our tests an imbalance of under 0.2 electron followed the gradient poorly. In a few test crystals an s electron was worth about +3.6 mm/s of shift, and a p electron −0.4.", "The remaining notes are on the crystal's structure and ground state.", "The magnetic order is undecided, since a rougher run with opposed spins, which are slight within the atomic spheres, ended near or below parallel spins and wasn't followed up. DFT often gives a metal weak moments that the real one lacks, so this one's may not be real."]}, "run_times": {"this_property": ["r²SCAN single point with electric field gradients, 2 runs (18 atoms, spin-polarised): 74 s (432 k-points) and 85 s (200 k-points) on 16 vCPUs (AMD EPYC).", "r²SCAN single point (18 atoms, 200 k-points, spin-polarised): 88 s on 16 vCPUs (AMD EPYC).", "Together these used 66 vCPU-minutes."]}}